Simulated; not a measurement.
{"formula": "InCrSnCl6", "space_group": "P312", "property": "relaxed structure and formation energy", "method": {"name": "r²SCAN+U+rVV10 (U = 1 eV on Cr)", "program": "dft", "known_error": "On oxides and halides with a U in our tests, it missed measured formation enthalpies by 0.03 eV per atom and volumes by 2% on average. Its competing phases and elements may have used any of our builds. Put on one zero, their energies agreed within 0.13 meV per atom in nine of ten, but about one magnetic run in fifty ended in another state."}, "notes": ["A learned potential took the relaxation's first steps, and DFT finished it. No distortion of lower symmetry was looked for, except any that an order of spins or orbitals brings, so the crystal may be unstable against one.", "The values with spin–orbit coupling rest on a further run, with no atom moved and the spins started along c. All the others leave it out.", "The hull is built from a list of measured and predicted phases of these elements, in the same method. Most of those were relaxed by a learned potential and then loosely by DFT, which in a few left the potential's cell as it was.", "The energies of the metals with a U, and of O₂, F₂ and Cl₂, each have a shift that is fitted to measured formation enthalpies.", "The formation energy is relative to fcc In, Cr's fitted energy, grey Sn and Cl₂'s fitted energy.", "Our list of phases has no other structure of this formula, so none was compared.", "Its gap is called direct or indirect in the zone of the magnetic cell, which is twice as large as the crystal's primitive cell and folds its bands.", "In our tests on five chlorides and bromides, the gap in r²SCAN with a U was up to 1.5 eV too narrow.", "r²SCAN+U+rVV10 can choose the wrong magnetic order, or give one to a crystal that really has none."], "structure": {"cell": {"a": 6.859, "c": 6.34}, "sites": [["In", "1a", 0, 0, 0], ["Cr", "1d", "1/3", "2/3", 0.5], ["Sn", "1f", "2/3", "1/3", 0.5], ["Cl", "6l", 0.0503, 0.3902, 0.2804]], "relaxed_in": "r²SCAN+U+rVV10 (U = 1 eV on Cr)", "before_relaxation": {"source": "a calculated one from the Alexandria database", "space_group": "P312", "cell": {"a": 6.922, "c": 6.651}, "sites": [["In", "1a", 0, 0, 0], ["Cr", "1d", "1/3", "2/3", 0.5], ["Sn", "1f", "2/3", "1/3", 0.5], ["Cl", "6l", 0.0516, 0.3916, 0.2905]]}}, "values": {"formation_energy_eV_per_atom": -1.164, "energy_above_hull_meV_per_atom": 87, "band_gap_eV": 1.31, "gap_is_direct": false, "least_direct_gap_eV": 1.36, "density_g_per_cm3": 3.2, "volume_Å3_per_atom": 28.7, "magnetic_order": "antiferromagnetic", "kind_of_order_is_decided_in_this_method": true, "net_moment_μB_per_formula_unit": 0.0, "formation_energy_with_spin_orbit_eV_per_atom": -1.158, "band_gap_with_spin_orbit_eV": 1.31, "dimensions_of_bonding": 3, "is_polar": false, "nearest_neighbours_Å": {"Cr–Cl": 2.37, "Sn–Cl": 2.83, "In–Cl": 3.09}, "neighbours": {"In": "6 Cl at 3.09 Å [InCl₆ octahedron, angles 83 to 98°]", "Cr": "6 Cl at 2.37 Å [CrCl₆ octahedron]", "Sn": "6 Cl at 2.83 Å [SnCl₆ octahedron, angles 73 to 98°]", "Cl": "1 Cr at 2.37 Å, 1 Sn at 2.83 Å and 1 In at 3.09 Å"}, "shortest_distances_of_other_pairs_Å": {"Cr–Sn": 3.96}, "lowest_mixture_of_other_formulas": [{"formula": "InCl3", "space_group": "C2/m", "share_of_atoms": 0.444, "formation_energy_eV_per_atom": -1.377, "structure_is_by_analogy": true}, {"formula": "CrCl2", "space_group": "Pnnm", "share_of_atoms": 0.333, "formation_energy_eV_per_atom": -1.346, "structure_is_from": "the Materials Project"}, {"formula": "SnCl2", "space_group": "Pnma", "share_of_atoms": 0.167, "formation_energy_eV_per_atom": -1.144, "structure_is_from": "the Materials Project"}, {"formula": "Sn", "share_of_atoms": 0.056}], "energy_above_that_mixture_meV_per_atom": 87}, "notes_on_the_results": {"notes": ["Through its 6 Cl, In shares corners with 6 Cr and 6 Sn. Through its 6 Cl, Cr shares edges with 3 Sn, and corners with 6 In. Through its 6 Cl, Sn shares edges with 3 Cr, and corners with 6 In.", "Occupations of the d shells' natural orbitals, out of 1 for each spin, with U = 1 eV on Cr: Cr, majority 0.99, 0.98 × 2, 0.38 × 2 and minority 0.25 × 2, 0.08 × 3."]}, "run_times": {"relaxation_and_ground_state": ["The learned potential PET-OMat, first guess at the structure, which DFT may not use (9 atoms): 9 s on 4 vCPUs (AMD EPYC).", "r²SCAN+U+rVV10 single point, 7 runs: from 8 s (9 atoms, 3×3×3 k-mesh, light settings) to 26 s (9 atoms, 4×4×4 k-mesh, spin-polarised) on 4 vCPUs (Intel Xeon), summing to 1.7 min.", "r²SCAN+U+rVV10 single point, 2 runs (18 atoms, spin-polarised, light settings): 10 s (24 k-points) and 12 s (32 k-points) on 16 vCPUs (Intel Xeon).", "r²SCAN+U+rVV10 relaxation, 4 runs (spin-polarised): from 12 s (9 atoms, 150 k-points, 2 steps) to 36 s (18 atoms, 96 k-points, 2 steps) on 16 vCPUs (Intel Xeon), summing to 88 s.", "r²SCAN+U+rVV10 single point with band energies, 4 runs (18 atoms, spin-polarised): from 22 s (18 k-points, bands at 14 k-points) to 81 s (96 k-points, bands at 51 k-points) on 16 vCPUs (Intel Xeon), summing to 3.4 min.", "r²SCAN+U+rVV10+SOC single point with band energies (18 atoms, 18 k-points, bands at 14 k-points): 45 s on 16 vCPUs (Intel Xeon).", "Together these used 1.7 vCPU-hours."]}}